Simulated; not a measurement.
{"formula": "Mg4Rh2GeSi", "space_group": "P-6m2", "property": "plasma frequency and Fermi velocity", "method": {"name": "r²SCAN", "program": "The DFT code and BoltzTraP2 26.3.1", "known_error": "In our tests on 28 metals, its plasma frequencies missed the measured ones by 13% in the median and were mostly too high, most of all in the magnets Fe and FeSn, at 1.7 and 2.6 times the measured."}, "notes": ["BoltzTraP2 interpolated the bands from 150 irreducible k-points. The sums over the Fermi surface are at 300 K, without spin–orbit coupling. The plasma frequency is Drude's, unscreened. All electrons are taken to have one mean free path λ, which isn't calculated. Correlations that make electrons heavier are left out."], "structure": {"cell": {"a": 4.217, "c": 8.827}, "sites": [["Mg", "2g", 0, 0, 0.3369], ["Mg", "2h", "1/3", "2/3", 0.1676], ["Rh", "1a", 0, 0, 0], ["Rh", "1d", "1/3", "2/3", 0.5], ["Ge", "1e", "2/3", "1/3", 0], ["Si", "1f", "2/3", "1/3", 0.5]], "relaxed_in": "r²SCAN", "starting_structure": "a calculated one from the Open Quantum Materials Database"}, "values": {"plasma_frequency_eV": 5.16, "rms_fermi_velocity_1e5_m_per_s": 9.01, "resistivity_times_mean_free_path_1e-16_ohm_m2": 17.7, "lowest_plasma_frequency_eV": 1.16, "highest_plasma_frequency_eV": 6.27, "resistivity_times_mean_free_path_along_best_axis_1e-16_ohm_m2": 12.2, "resistivity_times_mean_free_path_along_worst_axis_1e-16_ohm_m2": 196}, "ground_state": {"method": "r²SCAN", "program": "dft", "energy_above_hull_meV_per_atom": 22, "magnetic_order": "none"}, "notes_on_the_results": {"notes": ["The plasma frequency is 6.27 eV in the ab plane and 1.16 along c, with a root mean square of 5.16. On their own k-mesh, these sums have 0.21 states per eV and atom at the Fermi level.", "The resistivity times λ is 12.2 × 10⁻¹⁶ Ω m² in the ab plane and 196 along c, with a harmonic mean of 17.7."]}, "run_times": {"this_property": ["r²SCAN single point with band energies, 2 runs (8 atoms, 500 k-points): 21 s (bands at 64 k-points) and 32 s (bands at 150 k-points) on 4 vCPUs (AMD EPYC).", "r²SCAN single point with band energies (8 atoms, 500 k-points, bands at 320 k-points): 17 s on 16 vCPUs (AMD EPYC).", "BoltzTraP2, band interpolation and Boltzmann transport, 2 runs (8 atoms, 5 bands): 10 s (64 irreducible k-points) and 11 s (150 irreducible k-points) on 4 vCPUs (AMD EPYC).", "Together these used 9.5 vCPU-minutes."]}}